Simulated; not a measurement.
{"material": "amorphous SiO₂/largely crystalline HfO₂ with an oxide layer of 75% Cs and 25% Mg", "family": "dipole layers between amorphous silica and largely crystalline hafnia", "design": {"dopant": "Cs", "codopant": "Mg", "share": 25}, "added_cations_1e14_per_cm2": {"Cs": 5.44, "Mg": 1.81}, "method": "Learned potentials made this structure. NEP89 quenched the two films, and PET-MAD relaxed them, and then, with every mass set to 25 u, melted the middle of the stack at 5000 K, held it at 3200 K for 4.5 ps, cooled it to 1400 K in 9 ps and then to 100 K, and relaxed it. r²SCAN at 500 eV (PAW, Γ point, dipole correction) then relaxed it for up to 12 steps, towards 0.12 eV/Å. Atoms tagged 0 stayed where the potentials put them, and those tagged 2 moved as one body. The undoped stacks' and crystalline oxides' values were calculated beforehand in the DFT code, with the same PAW files. A threshold shift is the vacuum step of a blank, which is the same stack with a layer of HfO₂, less this stack's.", "check_against_measurements": "This method missed its check: for six elements, differences between mean shifts were 0.32 V off, where 0.25 was allowed and predicting no change gives 0.44. That supports a large change's direction, and not its size. The other quantities are unchecked. No measured shift was compared for Cs.", "limits": "There is no silicon channel, gate metal or fixed charge, and the layer was put at the interface by hand. The potentials have no explicit long-range electrostatics. PET-MAD's energies favour large dipoles more than r²SCAN's do, so it probably exaggerates differences between layers. The slab's free faces can set its gap. The melt's height is fixed by an assumed volume for each oxide, which the added thickness mostly repeats.", "note": "This is one small glass. Its step scatters from glass to glass by 0.6 to 1.2 V, depending on the layer, so only the mean of many is a prediction. A state's shares are as the DFT code divides it among the atoms, and another division would give other shares.", "zero_of_the_shifts": "The blank only adds HfO₂ to HfO₂, which should shift nothing, yet its vacuum step lies 0.26 ± 0.05 V from that of the stack with no layer, for an unknown cause. So the zero of these shifts is unsure by about that much, and those from the blank were mostly more negative than the measured ones.", "threshold_shift_of_all_cells_V": {"mean": -1.752, "standard_error": 0.116, "cells": 122, "mean_from_the_stack_with_no_layer": -1.481}, "r2SCAN": {"vacuum_step_hafnia_less_silica_eV": 1.235, "slab_gap_eV": 0.95, "highest_filled_state_shares": {"O": 0.92, "Si": 0.0, "Hf": 0.06, "Cs": 0.02, "Mg": 0.0}, "lowest_empty_state_shares": {"O": 0.56, "Si": 0.43, "Hf": 0.0, "Cs": 0.0, "Mg": 0.0}, "threshold_shift_V": -2.657, "largest_force_left_eV_per_angstrom": 0.09, "dopants": {"Cs": {"effective_coordination_number": 5.74, "oxygen_bond_angstrom": 3.105, "share_of_its_oxygens_on_Si": 0.56, "share_of_its_oxygens_on_Hf": 0.48}, "Mg": {"effective_coordination_number": 3.58, "oxygen_bond_angstrom": 1.953, "share_of_its_oxygens_on_Si": 0.57, "share_of_its_oxygens_on_Hf": 0.43}}, "Si_O_Si_bridges": 44, "oxygens_on_one_Si": 7, "O_O_bonds": 0}, "structure_from_the_learned_potentials": {"cell_angstrom": [10.5, 10.5, 30.0], "elements": "O O Si O O O O O O Si Si O Si Si Si O O O Si O O O Si O O O Si Si O O Si O O O Si O Si O O Si O O O O O Si O Si O Si Si O O Si Si Si O O O O O Si O O O O Si Si O O O O Hf Hf O Hf O O Hf O Hf O O Hf Hf O Hf O Hf O O O O O O Hf O O O O O Hf O Hf O O Hf Hf O O Hf O O O O O O O O O Hf O O O O Hf O O Hf Hf Hf O O Hf O Hf Hf O O O O O Hf O O Cs Cs O O Mg Mg Cs O Cs Cs O Cs", "tags": "1000010001111101010001000001111010010001110111011001110010010001001010101112121211112221212222111111221111212121222121221211221211112222222211221111111111111", "positions_angstrom": [[5.335, 4.415, 10.221], [2.27, 1.735, 8.436], [4.449, 5.534, 6.238], [8.019, 7.15, 5.246], [8.524, 3.012, 6.47], [0.016, 4.995, 10.701], [5.318, 6.712, 5.498], [0.569, 9.319, 8.686], [6.514, 10.289, 7.736], [2.992, 0.791, 9.549], [2.721, 7.536, 12.033], [5.876, 8.656, 9.812], [1.867, 6.405, 14.613], [2.221, 1.651, 12.212], [6.81, 8.898, 8.554], [0.271, 6.707, 14.447], [5.598, 1.404, 5.873], [8.339, 9.081, 9.193], [6.651, 0.181, 6.138], [6.735, 7.722, 7.444], [9.37, 0.597, 7.89], [3.786, 1.354, 12.658], [8.494, 4.187, 7.583], [1.124, 5.967, 8.362], [9.398, 8.479, 6.937], [2.342, 7.92, 7.215], [1.857, 1.486, 6.848], [0.137, 4.867, 9.193], [4.436, 1.253, 10.126], [2.64, 7.519, 13.693], [5.713, 4.116, 11.786], [7.057, 4.287, 8.283], [2.096, 4.934, 13.86], [2.818, 5.676, 6.144], [5.484, 4.293, 8.628], [9.445, 8.327, 16.006], [4.62, 2.615, 6.371], [8.17, 0.663, 5.701], [8.886, 5.684, 7.167], [5.624, 8.723, 11.422], [1.97, 0.845, 10.801], [8.309, 6.808, 13.944], [1.88, 10.378, 6.616], [4.122, 8.279, 11.675], [9.744, 9.073, 13.516], [9.528, 7.809, 14.469], [4.791, 5.529, 7.834], [2.814, 4.623, 12.448], [5.857, 10.32, 11.844], [1.972, 9.331, 7.85], [1.638, 6.504, 6.895], [6.851, 5.103, 12.381], [1.14, 1.0, 13.17], [6.79, 6.567, 13.334], [9.27, 1.555, 6.566], [6.573, 7.714, 5.824], [1.531, 8.388, 11.468], [0.367, 1.914, 6.289], [4.869, 4.063, 5.639], [6.098, 2.484, 11.827], [4.868, 2.918, 7.972], [9.285, 6.987, 6.284], [3.149, 9.836, 8.842], [4.369, 4.225, 12.668], [9.59, 3.572, 8.611], [6.321, 9.27, 5.351], [5.049, 1.221, 11.641], [9.541, 9.507, 8.193], [2.081, 3.255, 11.914], [3.066, 2.214, 6.051], [2.767, 5.958, 11.534], [0.346, 6.641, 5.893], [4.837, 8.725, 20.746], [8.051, 3.726, 20.832], [0.041, 3.976, 16.997], [3.076, 0.743, 23.217], [6.929, 8.444, 20.749], [8.326, 9.835, 22.738], [4.892, 4.996, 20.168], [6.575, 7.43, 24.751], [7.297, 1.351, 17.868], [1.212, 2.089, 19.442], [3.619, 3.272, 20.311], [9.709, 8.593, 17.997], [10.076, 5.991, 23.228], [3.072, 4.617, 24.702], [8.329, 3.326, 24.324], [10.124, 3.395, 20.984], [4.827, 8.578, 24.322], [6.805, 5.656, 21.084], [1.327, 7.107, 22.936], [4.825, 1.862, 22.931], [4.826, 7.109, 22.933], [3.074, 9.867, 24.685], [3.06, 0.806, 21.101], [8.246, 10.044, 20.558], [0.603, 10.041, 18.44], [7.852, 1.953, 16.202], [9.589, 8.521, 20.187], [10.105, 6.255, 21.168], [10.074, 7.429, 24.751], [3.076, 5.99, 23.228], [10.022, 0.487, 21.114], [1.724, 3.67, 20.842], [4.768, 10.086, 19.443], [8.161, 10.109, 18.478], [6.575, 5.993, 23.225], [1.303, 0.03, 20.225], [10.08, 2.176, 24.745], [8.18, 7.297, 18.33], [8.326, 8.581, 24.323], [4.661, 7.043, 19.892], [8.331, 4.585, 22.745], [1.33, 1.861, 22.926], [1.322, 9.832, 22.738], [2.294, 8.66, 20.472], [6.578, 9.873, 24.694], [5.432, 1.819, 18.268], [4.831, 9.834, 22.739], [10.081, 4.619, 24.702], [1.305, 6.934, 20.294], [3.076, 2.173, 24.751], [6.15, 3.205, 20.594], [2.325, 6.228, 16.107], [4.822, 4.583, 22.746], [4.825, 3.326, 24.326], [8.447, 2.301, 19.187], [6.576, 4.62, 24.696], [4.868, 1.584, 20.169], [8.292, 6.849, 20.198], [10.192, 3.344, 18.811], [5.138, 4.898, 18.332], [8.325, 7.11, 22.934], [10.078, 0.742, 23.218], [6.576, 2.179, 24.747], [1.326, 8.576, 24.322], [6.576, 0.744, 23.219], [3.078, 7.427, 24.754], [10.075, 9.871, 24.693], [8.327, 1.861, 22.931], [2.797, 5.686, 21.095], [8.678, 4.879, 19.367], [1.329, 3.325, 24.324], [1.326, 4.581, 22.743], [5.719, 6.433, 14.446], [4.796, 7.769, 16.994], [9.666, 4.083, 13.522], [6.602, 0.689, 21.101], [0.664, 7.202, 18.402], [0.832, 9.604, 12.701], [1.076, 5.579, 17.409], [8.751, 0.858, 11.245], [6.653, 7.783, 12.204], [7.505, 5.074, 16.619], [0.104, 1.003, 15.898], [1.211, 4.829, 19.299], [4.001, 3.474, 16.245]]}, "structure_after_r2SCAN": {"cell_angstrom": [10.5, 10.5, 30.0], "elements": "O O Si O O O O O O Si Si O Si Si Si O O O Si O O O Si O O O Si Si O O Si O O O Si O Si O O Si O O O O O Si O Si O Si Si O O Si Si Si O O O O O Si O O O O Si Si O O O O Hf Hf O Hf O O Hf O Hf O O Hf Hf O Hf O Hf O O O O O O Hf O O O O O Hf O Hf O O Hf Hf O O Hf O O O O O O O O O Hf O O O O Hf O O Hf Hf Hf O O Hf O Hf Hf O O O O O Hf O O Cs Cs O O Mg Mg Cs O Cs Cs O Cs", "tags": "1000010001111101010001000001111010010001110111011001110010010001001010101112121211112221212222111111221111212121222121221211221211112222222211221111111111111", "positions_angstrom": [[5.292, 4.367, 10.212], [2.27, 1.735, 8.436], [4.449, 5.534, 6.238], [8.019, 7.15, 5.246], [8.524, 3.012, 6.47], [0.075, 4.958, 10.713], [5.318, 6.712, 5.498], [0.569, 9.319, 8.686], [6.514, 10.289, 7.736], [2.963, 0.784, 9.568], [2.682, 7.41, 12.004], [5.81, 8.631, 9.752], [1.71, 6.357, 14.65], [2.189, 1.499, 12.287], [6.81, 8.898, 8.554], [0.101, 6.547, 14.459], [5.598, 1.404, 5.873], [8.332, 9.069, 9.182], [6.651, 0.181, 6.138], [6.735, 7.722, 7.444], [9.37, 0.597, 7.89], [3.775, 1.24, 12.655], [8.494, 4.187, 7.583], [1.124, 5.967, 8.362], [9.398, 8.479, 6.937], [2.342, 7.92, 7.215], [1.857, 1.486, 6.848], [0.147, 4.847, 9.204], [4.415, 1.236, 10.118], [2.383, 7.524, 13.667], [5.651, 4.026, 11.78], [7.057, 4.287, 8.283], [2.078, 4.9, 13.956], [2.818, 5.676, 6.144], [5.484, 4.293, 8.628], [9.158, 8.236, 15.921], [4.62, 2.615, 6.371], [8.17, 0.663, 5.701], [8.886, 5.684, 7.167], [5.583, 8.632, 11.373], [1.937, 0.848, 10.799], [8.167, 6.674, 13.894], [1.88, 10.378, 6.616], [4.134, 8.079, 11.697], [9.732, 8.872, 13.458], [9.37, 7.658, 14.439], [4.791, 5.529, 7.834], [2.752, 4.501, 12.55], [5.781, 10.223, 11.81], [1.972, 9.331, 7.85], [1.638, 6.504, 6.895], [6.776, 5.032, 12.344], [1.21, 0.71, 13.251], [6.684, 6.527, 13.212], [9.27, 1.555, 6.566], [6.573, 7.714, 5.824], [1.574, 8.324, 11.366], [0.367, 1.914, 6.289], [4.869, 4.063, 5.639], [6.075, 2.407, 11.806], [4.868, 2.918, 7.972], [9.285, 6.987, 6.284], [3.149, 9.836, 8.842], [4.31, 4.083, 12.658], [9.59, 3.572, 8.611], [6.321, 9.27, 5.351], [5.023, 1.154, 11.633], [9.541, 9.507, 8.193], [1.975, 3.12, 12.122], [3.066, 2.214, 6.051], [2.707, 5.818, 11.6], [0.346, 6.641, 5.893], [4.344, 8.604, 20.671], [7.545, 3.612, 20.715], [-0.371, 3.93, 16.842], [2.549, 0.62, 23.106], [6.411, 8.307, 20.637], [7.799, 9.711, 22.627], [4.38, 4.882, 20.082], [6.048, 7.306, 24.641], [6.859, 1.206, 17.724], [0.693, 1.992, 19.272], [3.113, 3.15, 20.097], [9.215, 8.483, 17.937], [9.548, 5.867, 23.117], [2.545, 4.493, 24.591], [7.802, 3.202, 24.214], [9.626, 3.282, 20.831], [4.3, 8.454, 24.211], [6.293, 5.52, 20.962], [0.8, 6.983, 22.825], [4.297, 1.738, 22.82], [4.299, 6.985, 22.823], [2.547, 9.743, 24.574], [2.524, 0.733, 20.987], [7.728, 9.91, 20.482], [0.115, 9.919, 18.346], [7.478, 1.699, 16.034], [9.044, 8.387, 20.081], [9.574, 6.133, 21.054], [9.547, 7.305, 24.64], [2.549, 5.866, 23.117], [9.497, 0.369, 20.994], [1.222, 3.534, 20.731], [4.209, 9.951, 19.352], [7.675, 9.988, 18.383], [6.048, 5.87, 23.114], [0.792, -0.083, 20.14], [9.553, 2.053, 24.634], [7.656, 7.187, 18.185], [7.799, 8.457, 24.212], [4.122, 6.929, 19.824], [7.804, 4.462, 22.634], [0.803, 1.737, 22.815], [0.794, 9.709, 22.627], [1.734, 8.549, 20.376], [6.051, 9.749, 24.583], [4.991, 1.648, 18.157], [4.304, 9.71, 22.628], [9.554, 4.495, 24.592], [0.796, 6.802, 20.233], [2.549, 2.05, 24.641], [5.648, 3.068, 20.49], [2.062, 6.26, 16.175], [4.294, 4.459, 22.635], [4.298, 3.202, 24.216], [7.956, 2.23, 19.007], [6.049, 4.496, 24.585], [4.373, 1.453, 20.061], [7.763, 6.717, 20.062], [9.698, 3.289, 18.668], [4.656, 4.796, 18.245], [7.797, 6.986, 22.823], [9.551, 0.618, 23.108], [6.049, 2.056, 24.637], [0.799, 8.453, 24.212], [6.049, 0.62, 23.109], [2.551, 7.303, 24.643], [9.548, 9.747, 24.582], [7.8, 1.737, 22.821], [2.289, 5.538, 20.995], [8.166, 4.769, 19.236], [0.802, 3.202, 24.213], [0.799, 4.458, 22.632], [5.487, 6.541, 14.192], [4.576, 7.732, 17.017], [9.502, 3.928, 13.727], [6.083, 0.549, 20.985], [0.145, 7.101, 18.342], [1.001, 9.266, 12.931], [0.628, 5.556, 17.316], [8.732, 0.466, 11.821], [6.718, 7.725, 12.041], [6.878, 4.853, 16.491], [-0.204, 0.844, 15.908], [0.728, 4.726, 19.188], [3.006, 3.145, 16.778]]}, "run_times": ["melt and quench of 2 cells with the learned potential PET-MAD, 64 runs (157 atoms): 2,923 to 5,324 s each on 4 vCPUs (AMD EPYC, Intel Xeon).", "r²SCAN relaxation, 126 runs (157 atoms): 111 to 1,093 s each on 16 vCPUs (AMD EPYC, Intel Xeon).", "HSE06 single point, 4 runs (157 atoms): 379 to 848 s each on 16 vCPUs (AMD EPYC, Intel Xeon)."]}